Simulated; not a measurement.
{"material": "amorphous Si₇₉K₂₁ oxide", "nominal_atomic_percent": {"K": 7.82, "O": 62.76, "Si": 29.42}, "how_its_cells_were_made": "The learned potential PET-MAD-S 1.6 cooled 6 melts of about 102 atoms (starting temperature 4200 to 4400 K) at 93 to 97 K/ps, with its pressure corrected to DFT's, to 45% of their starting temperature, and then to 300 K in a few ps. VASP, in r²SCAN+rVV10 without spin, then relaxed each glass's atoms and volume at 0 K. Springs kept the hot anions from pairing. So fast a quench leaves more disorder than a real glass has, and the composition may really crystallise or unmix.", "cell": "Number 2 of 6. One cell's values scatter about the glass's.", "atoms_in_the_cell": {"K": 8, "O": 64, "Si": 30}, "structure": {"method": "A learned potential's quench, last relaxed in r²SCAN+rVV10 by our DFT code.", "cubic_cell_side_angstrom": 11.681, "positions_angstrom": {"K": [[1.76, 8.28, 0.26], [3.66, 3.46, 7.61], [7.18, 11.6, 4.87], [7.71, 6.38, 7.68], [5.64, 7.93, 11.27], [8.69, 4.78, 10.87], [0.19, 9.94, 5.96], [4.32, 3.84, 11.61]], "O": [[1.98, 0.77, 9.87], [1.87, 2.67, 11.67], [6.95, 3.28, 8.54], [7.15, 1.06, 10.16], [8.0, 10.53, 11.47], [1.88, 8.35, 4.14], [5.94, 3.42, 5.97], [1.47, 3.82, 3.06], [2.82, 1.64, 3.68], [11.49, 8.75, 9.93], [4.85, 10.26, 7.48], [11.16, 8.3, 3.28], [6.09, 1.27, 7.62], [10.72, 3.02, 6.03], [0.36, 4.01, 9.88], [0.87, 6.54, 9.83], [5.77, 11.54, 0.45], [5.4, 2.11, 4.0], [0.71, 1.7, 7.67], [2.69, 0.11, 7.41], [6.04, 6.81, 2.7], [2.93, 9.72, 5.9], [2.91, 4.82, 9.62], [0.68, 0.42, 0.46], [9.19, 6.59, 4.36], [6.91, 7.83, 4.97], [0.41, 10.9, 8.49], [3.72, 4.02, 4.47], [9.48, 11.07, 6.03], [4.71, 2.18, 9.78], [10.01, 9.6, 1.25], [1.15, 5.21, 7.57], [4.4, 7.83, 4.61], [10.94, 2.64, 0.2], [9.47, 1.51, 4.22], [9.71, 0.49, 1.03], [10.7, 4.85, 2.96], [8.78, 4.04, 4.55], [2.5, 7.18, 6.41], [4.55, 11.54, 2.74], [0.33, 6.51, 5.2], [9.87, 6.59, 9.29], [11.46, 1.55, 2.63], [9.74, 9.74, 8.34], [5.68, 5.49, 4.94], [8.24, 5.32, 2.26], [6.06, 8.05, 8.57], [5.96, 4.17, 2.86], [0.2, 0.86, 5.15], [0.1, 7.6, 7.58], [6.35, 5.41, 0.45], [10.74, 10.86, 3.47], [6.07, 10.39, 9.74], [10.42, 10.97, 10.58], [4.34, 0.15, 5.34], [8.74, 9.1, 3.56], [0.56, 4.8, 0.76], [8.24, 2.25, 6.38], [1.64, 3.01, 5.59], [3.31, 0.59, 0.56], [9.1, 8.48, 6.17], [3.87, 9.65, 0.86], [1.11, 6.39, 2.64], [7.36, 10.11, 7.36]], "Si": [[0.4, 2.15, 6.15], [6.81, 2.61, 7.02], [5.39, 3.85, 4.41], [3.03, 8.24, 5.29], [10.93, 10.12, 9.32], [1.44, 5.13, 9.24], [11.26, 7.29, 9.16], [9.31, 2.72, 5.3], [0.53, 3.55, 11.4], [6.71, 11.33, 10.86], [2.03, 1.06, 11.46], [8.91, 9.95, 6.95], [6.1, 9.59, 8.3], [3.78, 10.94, 6.56], [6.11, 1.9, 9.19], [9.22, 5.21, 3.52], [1.01, 6.58, 6.72], [9.51, 10.78, 0.22], [11.13, 1.28, 1.07], [4.34, 11.12, 1.15], [1.47, 0.45, 8.4], [0.66, 7.36, 3.85], [4.29, 0.95, 3.89], [8.49, 7.99, 4.76], [5.72, 6.94, 4.29], [2.43, 3.13, 4.17], [10.14, 9.48, 2.86], [10.85, 0.73, 3.89], [6.59, 5.41, 1.99], [0.52, 4.91, 2.37]]}}, "density": {"method": "The volume that VASP's r²SCAN+rVV10 gave after the learned potential's quench.", "known_error": "It was 4% from the measured density (root mean square) in 45 oxide glasses and dense films.", "g_per_cm3": 2.27}, "thermal_conductivity": {"method": "Calculated by the harmonic theory of Allen and Feldman, in r²SCAN+rVV10 without spin, by our plane-wave PAW DFT code. That relaxed the cell's atoms again at its volume, to 0.003 eV/Å, and found its force constants by perturbation theory, at 500 eV and Γ. They were interpolated to 4×4×4 wavevectors, with the long-ranged forces of the Born charges. A mode's diffusivity sums its couplings to the others by the heat flux, and we gave that sum's delta function a Gaussian's standard deviation of 1.3 meV, which is four spacings of the lower half of the modes. The modes have Bose–Einstein statistics, and the structure is frozen at every temperature. Anharmonicity, the long free paths of sound waves, any electrons' heat and a film's interfaces are left out.", "known_error": "It usually reads low, and it failed its check on films. For about 55 bulk oxide glasses at room temperature, it gave a median 0.8 of the measured value, and 0.65 to 1.1 for eight in ten. About a quarter of those were measured as diffusivities, which we multiplied by our own heat capacities. For 19 oxide and nitride films the median was 0.8 too, but that range was 0.5 to 1.6, and it predicted the changes between one laboratory's films no better than assuming none. In–Zn and In–Ga–Zn oxides read 0.45 to 0.75, and no oxide of Hf or Zr could be checked. Other temperatures are nearly unchecked, and the cold values can be much lower still, as Si₃N₄'s was at 100 K.", "at_300_k_w_per_m_k": 0.892, "along_x_y_and_z_at_300_k_w_per_m_k": [0.99, 0.749, 0.938], "by_temperature_w_per_m_k": {"100 K": 0.484, "150 K": 0.647, "200 K": 0.757, "250 K": 0.835, "300 K": 0.892, "400 K": 0.97, "500 K": 1.02, "600 K": 1.05}}, "dielectric_response": {"method": "Perturbation theory in r²SCAN+rVV10 by our DFT code, on a shifted 2×2×2 mesh, with the ions' part from the harmonic modes at Γ. One soft mode can dominate that part in a cell.", "known_error": "These weren't themselves checked against measurements. In 356 oxide cells both constants were a median 2% above those of a method in VASP, whose static constant erred by about 25% against measured oxides. That one was 1.6 to 1.8 times too high for five of nine films with much La or Zr, and only 0.4 to 0.6 of the four highest measured constants, those of Nb₂O₅, SrTa₂O₆, LaLuO₃ and a bismuth borate.", "electronic_dielectric_constant": 2.18, "static_dielectric_constant": 24.4, "mean_born_charges_e": {"K": 1.17, "O": -1.62, "Si": 3.14}}, "run_times": ["r²SCAN+rVV10 relaxation, perturbation theory with a field and Allen–Feldman sums in our DFT code (102 atoms): 544 s on 16 vCPUs (AMD EPYC)."]}